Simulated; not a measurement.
{"material": "CrB on AlN(10-10)", "family": "contacts to nitride semiconductors", "design": {"semiconductor": "AlN", "face": "(10-10)", "contact": "CrB"}, "name": "CrB on AlN(10-10)", "semiconductor": "AlN", "semiconductor_face": "(10-10)", "contact": "CrB", "contact_structure": "relaxed from COD 9008948", "contact_space_group": "Cmcm", "spin": "none, so any magnetic order is left out", "terminating_element": null, "segregated_element": null, "method": "Periodic cells of alternating semiconductor and contact, each with two interfaces and its own orientation of the contact, which takes the strain. The learned potential PET-MAD chose each cell's endings and arrangement. Our DFT code then relaxed all but the semiconductor's middle in r²SCAN (PAW, 480 eV). A barrier joins r²SCAN's Fermi level to the bulk's HSE06 band edges through the electrostatic potential in that middle, with spin–orbit coupling in the valence edge. It and the interface energy are means of the cell's two interfaces. The interface energy is against the bulk semiconductor and the strained contact, whose strain energy is the learned potential's, at the chemical potentials given, which are in the middle of any range that is left free, and against the pure element for any added atoms. That with no reservoir has each cell at the potentials that favour it least, of those that the two crystals allow. A relaxation has settled once its forces are under 0.12 eV/Å and the next step promises under 0.03 eV, or once they are under 0.35 eV/Å and two steps have gained under 0.03 eV.", "check_against_measurements": {"summary": "This method failed its comparison with measurements on such contacts. Against published electron barriers of 13 contacts on GaN and AlN, it was 1.16 eV off (root mean square), though studies of n-type and p-type layers differ by more than that among themselves. Within one study, the difference between two contacts was 1.00 eV off, which is worse than the 0.42 eV of predicting none. AlGaN₂, BN, most compounds and interface energies are unchecked. That comparison came before the search was made to favour stoichiometric faces, and a rerun of most of its cases was still worse than predicting none. The calculated gaps of GaN and AlN are 3.15 and 5.61 eV, against a measured 3.43 (Liu et al., MRS Proceedings) and 6.02 (Physical Review B 82, 075208, 2010). So these values are this method's, and aren't known to be a real contact's.", "properties": {}}, "notes": ["every interface is clean and at 0 K; the search lets the outer 3 to 4 Å of each crystal mix, which for a reactive metal can take up most or all of the contact, as that may be only 11 Å thick", "the search is short and can miss the lowest arrangement, and the barriers have no image lowering or band bending", "the k-mesh is shifted to leave out the zone's centre, so states at a band's very edge aren't sampled; a negative barrier means that the Fermi level lies in the band, and its size is rough", "VASP supplied the band edges' small steps from the k-mesh to the true extrema, and the spin–orbit shift", "in choosing the cells, any more or less N than a stoichiometric face has was priced at whichever end of the semiconductor's range of chemical potentials favours it least"], "electron_barrier_eV": 2.55, "hole_barrier_eV": 3.05, "hse06_band_gap_eV": 5.61, "interface_energy_J_per_m2": 3.57, "interface_energy_with_no_reservoir_J_per_m2": 3.76, "values_are": "means over the cells", "cells_without_a_result": 0, "barrier_standard_error_eV": 0.14, "barrier_standard_error_is": "from the 0.27 eV by which such a contact's cells usually scatter", "chemical_potentials_against_the_elements_eV": {"Al": -1.63, "N": -1.63, "Cr": -0.54, "B": -0.54}, "cells": [{"contact_face": "(111)", "contact_strains_percent": [-1.8, -4.9], "area_angstrom2": 30.9, "formula": "Al36B26Cr24N36", "electron_barrier_eV": 2.53, "hole_barrier_eV": 3.08, "interface_energy_J_per_m2": 3.44, "rough_electron_barriers_at_the_semiconductors_upper_and_lower_faces_from_the_field_in_its_middle_eV": [2.73, 2.32], "k_mesh": [6, 4, 1], "largest_force_eV_per_angstrom": 0.062, "relaxation_settled": true, "thickest_mixed_layer_angstrom": 0.0, "contact_atoms": 50, "contact_atoms_over_3.6_angstrom_from_the_semiconductors": 32, "structure_from_the_learned_potential": {"lattice_angstrom": [[0.0, 4.974, 0.0], [-6.212, 0.0, 0.0], [0.203, -2.3, 37.489]], "species": ["B", "B", "Cr", "Cr", "Cr", "Cr", "B", "B", "B", "Cr", "Cr", "B", "Cr", "Cr", "B", "B", "B", "Al", "Al", "N", "N", "N", "N", "Al", "Al", "Al", "Al", "N", "N", "N", "N", "Al", "Al", "Al", "N", "Al", "N", "Al", "N", "Al", "N", "Al", "N", "Al", "N", "Al", "N", "Al", "N", "Al", "N", "Al", "N", "Al", "N", "Al", "N", "Al", "N", "Al", "N", "Al", "N", "Al", "N", "Al", "N", "Al", "N", "Al", "N", "Al", "N", "Al", "Al", "N", "N", "N", "Al", "N", "Al", "Al", "N", "Al", "N", "N", "Al", "N", "Al", "B", "B", "Cr", "B", "Cr", "B", "B", "Cr", "Cr", "B", "B", "Cr", "Cr", "Cr", "Cr", "B", "B", "B", "B", "Cr", "Cr", "Cr", "Cr", "B", "B", "B", "B", "Cr", "Cr", "Cr", "Cr", "B", "B"], "cartesian_positions_angstrom": [[-1.798, 3.95, -16.047], [-4.918, 1.444, -16.026], [-3.721, 3.173, -15.906], [-0.607, 0.672, -15.873], [-3.051, 0.644, -15.465], [-6.149, 3.144, -15.464], [-1.834, 2.358, -15.34], [-4.994, 4.843, -15.254], [-3.054, 2.284, -14.13], [-1.841, 4.001, -13.936], [-5.001, 1.58, -13.889], [-6.137, 4.739, -13.695], [-4.236, 3.976, -13.601], [-1.145, 1.516, -13.599], [-3.075, 0.743, -13.213], [-6.168, 3.148, -12.781], [-2.987, 2.417, -12.486], [-6.198, 0.054, -11.296], [-3.096, 4.99, -11.196], [-0.008, 3.15, -11.198], [-3.122, 3.061, -11.156], [-1.534, 0.6, -10.332], [-4.666, 0.601, -10.33], [-4.7, 2.485, -10.294], [-1.526, 2.489, -10.292], [-4.668, 4.977, -8.509], [-1.543, 4.977, -8.506], [-4.667, 3.081, -8.527], [-1.55, 3.081, -8.527], [-3.106, 0.595, -7.639], [-6.212, 0.599, -7.624], [-3.108, 2.493, -7.62], [-0.001, 2.495, -7.606], [0.0, 0.013, -5.816], [-0.0, 3.089, -5.833], [-3.106, 0.013, -5.824], [-3.106, 3.087, -5.841], [-1.553, 2.501, -4.931], [-1.553, 0.602, -4.931], [-4.659, 2.501, -4.931], [-4.659, 0.602, -4.931], [-4.659, 0.014, -3.138], [-4.659, 3.089, -3.138], [-1.553, 0.014, -3.138], [-1.553, 3.089, -3.138], [0.0, 2.501, -2.242], [0.0, 0.602, -2.242], [-3.106, 2.501, -2.242], [-3.106, 0.602, -2.242], [-3.106, 0.014, -0.448], [-3.106, 3.089, -0.448], [0.0, 0.014, -0.448], [0.0, 3.089, -0.448], [-4.659, 2.501, 0.448], [-4.659, 0.602, 0.448], [-1.553, 2.501, 0.448], [-1.553, 0.602, 0.448], [-1.553, 0.014, 2.242], [-1.553, 3.089, 2.242], [-4.659, 0.014, 2.242], [-4.659, 3.089, 2.242], [-3.106, 2.501, 3.138], [-3.106, 0.602, 3.138], [0.0, 2.501, 3.138], [0.0, 0.602, 3.138], [0.0, 0.014, 4.931], [0.0, 3.089, 4.931], [-3.106, 0.014, 4.931], [-3.106, 3.089, 4.931], [-1.551, 2.499, 5.816], [-1.552, 0.603, 5.824], [-4.66, 2.502, 5.829], [-4.66, 0.601, 5.844], [-1.55, 4.983, 7.6], [-4.661, 4.987, 7.634], [-1.547, 3.087, 7.615], [-4.662, 3.085, 7.643], [-3.086, 0.597, 8.513], [-3.092, 2.49, 8.497], [-0.02, 0.6, 8.536], [-0.012, 2.497, 8.519], [-3.037, 4.979, 10.292], [-3.062, 3.094, 10.301], [-0.073, 4.994, 10.324], [-0.039, 3.106, 10.345], [-4.641, 0.645, 11.002], [-4.64, 2.631, 11.14], [-1.576, 0.589, 11.316], [-1.568, 2.493, 11.326], [-4.605, 0.909, 12.377], [-2.835, 3.198, 13.322], [-1.64, 4.929, 13.363], [-5.939, 0.791, 13.507], [-4.738, 2.424, 13.736], [-5.998, 4.136, 14.012], [-2.857, 1.605, 14.014], [-0.96, 2.428, 14.066], [-4.042, 4.834, 14.088], [-4.027, 1.569, 15.424], [-0.957, 4.09, 15.382], [-2.85, 3.284, 15.585], [-5.965, 0.797, 15.624], [-5.308, 3.278, 16.038], [-2.179, 0.77, 16.0], [-4.093, 4.969, 16.176], [-0.992, 2.494, 16.154], [-5.302, 4.919, 17.45], [-2.198, 2.429, 17.42], [-4.108, 1.656, 17.584], [-1.001, 4.136, 17.59], [-0.337, 1.632, 18.025], [-3.441, 4.11, 18.023], [-5.351, 3.336, 18.185], [-2.246, 0.848, 18.16], [-0.35, 3.281, 19.445], [-3.455, 0.789, 19.426], [-5.361, 4.987, 19.611], [-2.256, 2.496, 19.589], [-1.592, 4.964, 20.014], [-4.698, 2.477, 20.029], [-0.389, 1.694, 20.186], [-3.501, 4.18, 20.19]]}, "structure_relaxed_in_r2scan": {"lattice_angstrom": [[0.0, 4.974, 0.0], [-6.212, 0.0, 0.0], [0.189, -2.283, 37.514]], "species": ["B", "B", "Cr", "Cr", "Cr", "Cr", "B", "B", "B", "Cr", "Cr", "B", "Cr", "Cr", "B", "B", "B", "Al", "Al", "N", "N", "N", "N", "Al", "Al", "Al", "Al", "N", "N", "N", "N", "Al", "Al", "Al", "N", "Al", "N", "Al", "N", "Al", "N", "Al", "N", "Al", "N", "Al", "N", "Al", "N", "Al", "N", "Al", "N", "Al", "N", "Al", "N", "Al", "N", "Al", "N", "Al", "N", "Al", "N", "Al", "N", "Al", "N", "Al", "N", "Al", "N", "Al", "Al", "N", "N", "N", "Al", "N", "Al", "Al", "N", "Al", "N", "N", "Al", "N", "Al", "B", "B", "Cr", "B", "Cr", "B", "B", "Cr", "Cr", "B", "B", "Cr", "Cr", "Cr", "Cr", "B", "B", "B", "B", "Cr", "Cr", "Cr", "Cr", "B", "B", "B", "B", "Cr", "Cr", "Cr", "Cr", "B", "B"], "cartesian_positions_angstrom": [[-1.885, 3.915, -16.062], [-5.003, 1.406, -16.043], [-3.805, 3.136, -15.92], [-0.691, 0.634, -15.894], [-3.135, 0.605, -15.469], [-6.223, 3.103, -15.487], [-1.922, 2.322, -15.361], [-5.085, 4.809, -15.261], [-3.138, 2.236, -14.125], [-1.905, 3.955, -13.957], [-5.093, 1.518, -13.884], [-6.212, 4.66, -13.676], [-4.329, 3.918, -13.633], [-1.219, 1.461, -13.633], [-3.146, 0.708, -13.236], [-6.23, 3.062, -12.746], [-2.952, 2.455, -12.493], [-6.188, 0.084, -11.323], [-3.08, 4.994, -11.223], [0.006, 3.17, -11.178], [-3.099, 3.06, -11.141], [-1.522, 0.611, -10.324], [-4.651, 0.616, -10.33], [-4.683, 2.497, -10.303], [-1.508, 2.495, -10.294], [-4.66, 4.992, -8.531], [-1.533, 4.989, -8.525], [-4.659, 3.094, -8.521], [-1.541, 3.092, -8.515], [-3.098, 0.601, -7.637], [-6.202, 0.607, -7.621], [-3.101, 2.501, -7.627], [0.007, 2.504, -7.611], [0.001, 0.016, -5.825], [0.001, 3.092, -5.827], [-3.105, 0.015, -5.834], [-3.106, 3.089, -5.836], [-1.553, 2.501, -4.931], [-1.553, 0.602, -4.931], [-4.659, 2.501, -4.931], [-4.659, 0.602, -4.931], [-4.659, 0.014, -3.138], [-4.659, 3.089, -3.138], [-1.553, 0.014, -3.138], [-1.553, 3.089, -3.138], [0.0, 2.501, -2.242], [0.0, 0.602, -2.242], [-3.106, 2.501, -2.242], [-3.106, 0.602, -2.242], [-3.106, 0.014, -0.448], [-3.106, 3.089, -0.448], [0.0, 0.014, -0.448], [0.0, 3.089, -0.448], [-4.659, 2.501, 0.448], [-4.659, 0.602, 0.448], [-1.553, 2.501, 0.448], [-1.553, 0.602, 0.448], [-1.553, 0.014, 2.242], [-1.553, 3.089, 2.242], [-4.659, 0.014, 2.242], [-4.659, 3.089, 2.242], [-3.106, 2.501, 3.138], [-3.106, 0.602, 3.138], [0.0, 2.501, 3.138], [0.0, 0.602, 3.138], [0.0, 0.014, 4.931], [0.0, 3.089, 4.931], [-3.106, 0.014, 4.931], [-3.106, 3.089, 4.931], [-1.549, 2.502, 5.827], [-1.55, 0.606, 5.819], [-4.658, 2.504, 5.838], [-4.658, 0.603, 5.837], [-1.531, 4.993, 7.606], [-4.643, 4.997, 7.638], [-1.528, 3.097, 7.616], [-4.642, 3.094, 7.64], [-3.068, 0.609, 8.505], [-3.072, 2.502, 8.518], [0.002, 0.615, 8.528], [0.011, 2.513, 8.536], [-3.001, 4.987, 10.294], [-3.031, 3.111, 10.307], [-0.029, 5.014, 10.33], [0.003, 3.131, 10.34], [-4.595, 0.681, 11.0], [-4.612, 2.634, 11.171], [-1.538, 0.603, 11.288], [-1.519, 2.501, 11.328], [-4.548, 0.837, 12.412], [-2.938, 3.203, 13.318], [-1.723, 4.903, 13.386], [-6.001, 0.782, 13.462], [-4.842, 2.429, 13.737], [-6.096, 4.129, 13.966], [-2.973, 1.585, 13.926], [-1.073, 2.433, 14.025], [-4.141, 4.815, 14.087], [-4.12, 1.547, 15.405], [-1.048, 4.065, 15.371], [-2.961, 3.251, 15.597], [-6.064, 0.779, 15.585], [-5.407, 3.258, 16.025], [-2.275, 0.758, 15.977], [-4.19, 4.957, 16.176], [-1.09, 2.473, 16.137], [-5.398, 4.9, 17.439], [-2.285, 2.402, 17.424], [-4.198, 1.633, 17.569], [-1.093, 4.108, 17.572], [-0.431, 1.61, 18.013], [-3.53, 4.092, 18.013], [-5.441, 3.314, 18.19], [-2.335, 0.824, 18.163], [-0.446, 3.251, 19.435], [-3.548, 0.761, 19.42], [-5.455, 4.959, 19.606], [-2.354, 2.47, 19.59], [-1.686, 4.941, 20.024], [-4.799, 2.447, 20.052], [-0.49, 1.669, 20.188], [-3.598, 4.155, 20.194]]}}, {"contact_face": "(021)", "contact_strains_percent": [7.0, 2.4], "area_angstrom2": 61.8, "formula": "Al72B47Cr40N72", "electron_barrier_eV": 2.56, "hole_barrier_eV": 3.05, "interface_energy_J_per_m2": 3.23, "rough_electron_barriers_at_the_semiconductors_upper_and_lower_faces_from_the_field_in_its_middle_eV": [2.29, 2.82], "k_mesh": [4, 4, 1], "largest_force_eV_per_angstrom": 0.11, "relaxation_settled": true, "thickest_mixed_layer_angstrom": 0.0, "contact_atoms": 87, "contact_atoms_over_3.6_angstrom_from_the_semiconductors": 56, "structure_from_the_learned_potential": {"lattice_angstrom": [[6.212, 0.0, 0.0], [0.0, 9.947, 0.0], [2.328, -0.803, 37.164]], "species": ["B", "B", "B", "B", "B", "B", "B", "B", "Cr", "Cr", "Cr", "Cr", "Cr", "Cr", "Cr", "Cr", "B", "B", "B", "B", "B", "B", "B", "B", "Al", "Al", "Al", "Al", "N", "N", "N", "N", "N", "N", "N", "N", "Al", "Al", "Al", "Al", "Al", "Al", "Al", "Al", "N", "N", "N", "N", "N", "N", "N", "N", "Al", "Al", "Al", "Al", "Al", "N", "Al", "N", "Al", "N", "Al", "N", "Al", "N", "Al", "N", "Al", "N", "Al", "N", "Al", "N", "Al", "N", "Al", "N", "Al", "N", "Al", "N", "Al", "N", "Al", "N", "Al", "N", "Al", "N", "Al", "N", "Al", "N", "Al", "N", "Al", "N", "Al", "N", "Al", "N", "Al", "N", "Al", "N", "Al", "N", "Al", "N", "Al", "N", "Al", "N", "Al", "N", "Al", "N", "Al", "N", "Al", "N", "Al", "N", "Al", "N", "Al", "N", "Al", "N", "Al", "N", "Al", "N", "Al", "N", "Al", "Al", "N", "N", "Al", "Al", "N", "N", "Al", "Al", "N", "N", "Al", "N", "N", "Al", "N", "N", "Al", "Al", "Al", "N", "Al", "N", "Al", "Al", "N", "N", "N", "N", "Al", "Al", "B", "B", "B", "B", "B", "B", "B", "Cr", "Cr", "Cr", "Cr", "Cr", "Cr", "Cr", "Cr", "B", "B", "B", "B", "B", "B", "B", "B", "Cr", "Cr", "Cr", "Cr", "Cr", "Cr", "Cr", "Cr", "B", "B", "B", "B", "B", "B", "B", "B", "Cr", "Cr", "Cr", "Cr", "Cr", "Cr", "Cr", "Cr", "B", "B", "B", "B", "B", "B", "B", "B", "Cr", "Cr", "Cr", "Cr", "Cr", "Cr", "Cr", "Cr"], "cartesian_positions_angstrom": [[0.767, 9.15, -15.411], [3.873, 9.15, -15.411], [5.448, 4.179, -15.416], [2.342, 4.179, -15.416], [2.408, 5.896, -14.892], [5.514, 5.896, -14.892], [0.701, 0.924, -14.891], [3.807, 0.923, -14.89], [5.238, 2.34, -14.138], [2.131, 2.34, -14.138], [4.09, 7.312, -14.13], [0.984, 7.312, -14.13], [5.431, 9.541, -13.971], [2.325, 9.541, -13.971], [3.893, 4.568, -13.972], [0.787, 4.568, -13.972], [2.522, 6.046, -13.169], [5.628, 6.046, -13.169], [0.578, 1.076, -13.168], [3.684, 1.076, -13.168], [2.687, 7.712, -12.577], [5.792, 7.712, -12.578], [3.518, 2.743, -12.576], [0.412, 2.743, -12.576], [3.073, 5.017, -11.267], [6.179, 5.017, -11.267], [3.137, 9.989, -11.265], [0.031, 9.989, -11.265], [2.971, 8.096, -11.164], [3.238, 3.124, -11.162], [0.132, 3.124, -11.162], [6.077, 8.096, -11.164], [4.699, 0.602, -10.335], [1.593, 0.602, -10.335], [4.616, 5.576, -10.336], [1.51, 5.576, -10.336], [4.547, 7.455, -10.293], [1.441, 7.455, -10.293], [4.768, 2.482, -10.292], [1.662, 2.482, -10.292], [4.669, 9.954, -8.517], [4.647, 4.981, -8.518], [1.563, 9.954, -8.517], [1.542, 4.981, -8.518], [1.591, 3.083, -8.523], [1.513, 8.057, -8.523], [4.697, 3.084, -8.523], [4.619, 8.057, -8.523], [6.199, 5.571, -7.631], [0.01, 0.598, -7.631], [3.116, 0.598, -7.631], [3.093, 5.571, -7.631], [3.136, 2.496, -7.614], [3.074, 7.469, -7.614], [0.03, 2.496, -7.614], [6.18, 7.469, -7.614], [3.107, 0.014, -5.825], [3.101, 8.062, -5.834], [3.105, 4.988, -5.825], [3.111, 3.089, -5.834], [6.213, 0.014, -5.825], [6.206, 8.062, -5.834], [6.211, 4.988, -5.825], [6.217, 3.089, -5.834], [1.553, 7.475, -4.931], [1.553, 5.576, -4.931], [1.553, 2.501, -4.931], [1.553, 0.602, -4.931], [4.659, 7.475, -4.931], [4.659, 5.576, -4.931], [4.659, 2.501, -4.931], [4.659, 0.602, -4.931], [4.659, 0.014, -3.138], [4.659, 8.062, -3.138], [4.659, 4.988, -3.138], [4.659, 3.089, -3.138], [1.553, 0.014, -3.138], [1.553, 8.062, -3.138], [1.553, 4.988, -3.138], [1.553, 3.089, -3.138], [3.106, 7.475, -2.242], [3.106, 5.576, -2.242], [3.106, 2.501, -2.242], [3.106, 0.602, -2.242], [6.212, 7.475, -2.242], [6.212, 5.576, -2.242], [6.212, 2.501, -2.242], [6.212, 0.602, -2.242], [6.212, 0.014, -0.448], [6.212, 8.062, -0.448], [6.212, 4.988, -0.448], [6.212, 3.089, -0.448], [3.106, 0.014, -0.448], [3.106, 8.062, -0.448], [3.106, 4.988, -0.448], [3.106, 3.089, -0.448], [4.659, 7.475, 0.448], [4.659, 5.576, 0.448], [4.659, 2.501, 0.448], [4.659, 0.602, 0.448], [1.553, 7.475, 0.448], [1.553, 5.576, 0.448], [1.553, 2.501, 0.448], [1.553, 0.602, 0.448], [1.553, 0.014, 2.242], [1.553, 8.062, 2.242], [1.553, 4.988, 2.242], [1.553, 3.089, 2.242], [4.659, 0.014, 2.242], [4.659, 8.062, 2.242], [4.659, 4.988, 2.242], [4.659, 3.089, 2.242], [6.212, 7.475, 3.138], [6.212, 5.576, 3.138], [6.212, 2.501, 3.138], [6.212, 0.602, 3.138], [3.106, 7.475, 3.138], [3.106, 5.576, 3.138], [3.106, 2.501, 3.138], [3.106, 0.602, 3.138], [3.106, 0.014, 4.931], [3.106, 8.062, 4.931], [3.106, 4.988, 4.931], [3.106, 3.089, 4.931], [6.212, 0.014, 4.931], [6.212, 8.062, 4.931], [6.212, 4.988, 4.931], [6.212, 3.089, 4.931], [1.552, 7.468, 5.8], [1.552, 5.569, 5.852], [1.55, 2.507, 5.833], [1.552, 0.609, 5.831], [4.66, 7.468, 5.8], [4.659, 5.569, 5.852], [4.662, 2.507, 5.833], [4.659, 0.609, 5.83], [4.664, 9.969, 7.603], [1.55, 9.97, 7.604], [1.551, 8.06, 7.589], [4.663, 8.06, 7.589], [4.661, 4.973, 7.642], [1.552, 4.973, 7.642], [4.669, 3.086, 7.66], [1.546, 3.087, 7.66], [3.107, 7.45, 8.429], [0.001, 7.443, 8.437], [3.107, 0.618, 8.504], [6.212, 0.629, 8.521], [3.108, 2.51, 8.53], [3.106, 5.554, 8.568], [0.0, 5.54, 8.586], [0.002, 2.518, 8.576], [0.002, 8.099, 10.194], [3.108, 8.095, 10.19], [6.214, 9.971, 10.268], [3.108, 9.963, 10.252], [3.108, 4.974, 10.379], [3.108, 3.063, 10.362], [0.001, 4.968, 10.409], [6.214, 3.052, 10.506], [4.66, 7.576, 11.014], [1.555, 7.576, 11.014], [1.562, 0.518, 11.2], [1.557, 5.677, 11.215], [4.658, 5.678, 11.217], [4.654, 0.519, 11.201], [4.597, 2.458, 11.404], [1.619, 2.458, 11.403], [1.536, -0.157, 12.544], [4.679, 9.79, 12.545], [4.665, 6.148, 12.659], [1.543, 6.148, 12.658], [4.659, 7.963, 13.127], [1.554, 7.962, 13.127], [3.107, 2.899, 13.19], [0.004, 9.366, 14.02], [4.568, 4.366, 13.959], [1.655, 4.368, 13.959], [3.11, 9.35, 14.029], [0.002, 6.614, 14.13], [3.109, 6.62, 14.142], [1.636, 1.583, 14.137], [4.583, 1.583, 14.136], [0.003, 2.988, 14.726], [4.663, 7.982, 14.906], [1.552, 7.982, 14.906], [3.11, 2.984, 14.908], [0.004, 4.714, 15.314], [3.11, 4.745, 15.41], [1.55, 9.682, 15.49], [4.66, 9.682, 15.489], [3.105, 1.14, 16.181], [-0.001, 1.156, 16.163], [4.674, 6.117, 16.216], [1.552, 6.116, 16.216], [3.106, 8.379, 16.439], [-0.0, 8.384, 16.438], [4.694, 3.42, 16.356], [1.525, 3.42, 16.356], [3.112, 4.774, 17.174], [0.006, 4.78, 17.138], [4.657, 9.762, 17.212], [1.547, 9.762, 17.212], [3.112, 6.504, 17.704], [0.006, 6.505, 17.7], [4.656, 1.552, 17.694], [1.547, 1.551, 17.694], [3.105, 2.914, 18.481], [-0.0, 2.916, 18.474], [4.665, 7.878, 18.5], [1.56, 7.878, 18.501], [3.097, 0.226, 18.681], [-0.009, 0.228, 18.679], [4.676, 5.186, 18.664], [1.556, 5.186, 18.664], [3.121, 6.555, 19.466], [0.015, 6.557, 19.464], [4.646, 1.599, 19.458], [1.538, 1.599, 19.459], [3.104, 8.29, 19.987], [-0.002, 8.291, 19.986], [4.662, 3.322, 19.977], [1.555, 3.322, 19.977], [3.14, 4.687, 20.759], [0.034, 4.686, 20.758], [4.63, 9.661, 20.763], [1.522, 9.661, 20.763], [3.086, 1.994, 20.942], [-0.02, 1.994, 20.943], [4.681, 6.962, 20.947], [1.574, 6.962, 20.946]]}, "structure_relaxed_in_r2scan": {"lattice_angstrom": [[6.212, 0.0, 0.0], [0.0, 9.947, 0.0], [2.33, -0.874, 37.098]], "species": ["B", "B", "B", "B", "B", "B", "B", "B", "Cr", "Cr", "Cr", "Cr", "Cr", "Cr", "Cr", "Cr", "B", "B", "B", "B", "B", "B", "B", "B", "Al", "Al", "Al", "Al", "N", "N", "N", "N", "N", "N", "N", "N", "Al", "Al", "Al", "Al", "Al", "Al", "Al", "Al", "N", "N", "N", "N", "N", "N", "N", "N", "Al", "Al", "Al", "Al", "Al", "N", "Al", "N", "Al", "N", "Al", "N", "Al", "N", "Al", "N", "Al", "N", "Al", "N", "Al", "N", "Al", "N", "Al", "N", "Al", "N", "Al", "N", "Al", "N", "Al", "N", "Al", "N", "Al", "N", "Al", "N", "Al", "N", "Al", "N", "Al", "N", "Al", "N", "Al", "N", "Al", "N", "Al", "N", "Al", "N", "Al", "N", "Al", "N", "Al", "N", "Al", "N", "Al", "N", "Al", "N", "Al", "N", "Al", "N", "Al", "N", "Al", "N", "Al", "N", "Al", "N", "Al", "N", "Al", "N", "Al", "Al", "N", "N", "Al", "Al", "N", "N", "Al", "Al", "N", "N", "Al", "N", "N", "Al", "N", "N", "Al", "Al", "Al", "N", "Al", "N", "Al", "Al", "N", "N", "N", "N", "Al", "Al", "B", "B", "B", "B", "B", "B", "B", "Cr", "Cr", "Cr", "Cr", "Cr", "Cr", "Cr", "Cr", "B", "B", "B", "B", "B", "B", "B", "B", "Cr", "Cr", "Cr", "Cr", "Cr", "Cr", "Cr", "Cr", "B", "B", "B", "B", "B", "B", "B", "B", "Cr", "Cr", "Cr", "Cr", "Cr", "Cr", "Cr", "Cr", "B", "B", "B", "B", "B", "B", "B", "B", "Cr", "Cr", "Cr", "Cr", "Cr", "Cr", "Cr", "Cr"], "cartesian_positions_angstrom": [[0.772, 9.188, -15.376], [3.877, 9.191, -15.378], [5.442, 4.217, -15.38], [2.338, 4.217, -15.38], [2.398, 5.938, -14.876], [5.502, 5.937, -14.875], [0.715, 0.963, -14.872], [3.82, 0.965, -14.874], [5.246, 2.348, -14.112], [2.141, 2.35, -14.113], [4.074, 7.323, -14.109], [0.97, 7.322, -14.106], [5.454, 9.604, -13.947], [2.351, 9.605, -13.946], [3.865, 4.629, -13.946], [0.762, 4.63, -13.949], [2.498, 6.117, -13.174], [5.604, 6.118, -13.174], [0.61, 1.146, -13.172], [3.716, 1.146, -13.173], [2.685, 7.78, -12.585], [5.793, 7.78, -12.584], [3.526, 2.808, -12.586], [0.42, 2.806, -12.586], [3.074, 5.011, -11.286], [6.179, 5.012, -11.287], [3.138, 9.985, -11.287], [0.033, 9.985, -11.287], [2.977, 8.091, -11.144], [3.234, 3.118, -11.145], [0.128, 3.119, -11.145], [6.083, 8.092, -11.144], [4.699, 0.607, -10.328], [1.594, 0.607, -10.327], [4.618, 5.581, -10.327], [1.512, 5.581, -10.328], [4.55, 7.455, -10.297], [1.443, 7.455, -10.297], [4.768, 2.481, -10.298], [1.661, 2.481, -10.298], [4.669, 9.958, -8.537], [4.648, 4.984, -8.537], [1.563, 9.957, -8.537], [1.542, 4.984, -8.537], [1.592, 3.087, -8.513], [1.513, 8.06, -8.512], [4.698, 3.087, -8.513], [4.619, 8.06, -8.512], [6.2, 5.573, -7.627], [0.012, 0.599, -7.627], [3.118, 0.599, -7.627], [3.094, 5.573, -7.627], [3.138, 2.498, -7.621], [3.074, 7.471, -7.62], [0.032, 2.498, -7.621], [6.18, 7.471, -7.62], [3.107, 0.014, -5.836], [3.101, 8.062, -5.825], [3.105, 4.987, -5.836], [3.111, 3.088, -5.825], [6.213, 0.014, -5.836], [6.207, 8.062, -5.825], [6.211, 4.987, -5.836], [6.217, 3.088, -5.825], [1.553, 7.475, -4.931], [1.553, 5.576, -4.931], [1.553, 2.501, -4.931], [1.553, 0.602, -4.931], [4.659, 7.475, -4.931], [4.659, 5.576, -4.931], [4.659, 2.501, -4.931], [4.659, 0.602, -4.931], [4.659, 0.014, -3.138], [4.659, 8.062, -3.138], [4.659, 4.988, -3.138], [4.659, 3.089, -3.138], [1.553, 0.014, -3.138], [1.553, 8.062, -3.138], [1.553, 4.988, -3.138], [1.553, 3.089, -3.138], [3.106, 7.475, -2.242], [3.106, 5.576, -2.242], [3.106, 2.501, -2.242], [3.106, 0.602, -2.242], [6.212, 7.475, -2.242], [6.212, 5.576, -2.242], [6.212, 2.501, -2.242], [6.212, 0.602, -2.242], [6.212, 0.014, -0.448], [6.212, 8.062, -0.448], [6.212, 4.988, -0.448], [6.212, 3.089, -0.448], [3.106, 0.014, -0.448], [3.106, 8.062, -0.448], [3.106, 4.988, -0.448], [3.106, 3.089, -0.448], [4.659, 7.475, 0.448], [4.659, 5.576, 0.448], [4.659, 2.501, 0.448], [4.659, 0.602, 0.448], [1.553, 7.475, 0.448], [1.553, 5.576, 0.448], [1.553, 2.501, 0.448], [1.553, 0.602, 0.448], [1.553, 0.014, 2.242], [1.553, 8.062, 2.242], [1.553, 4.988, 2.242], [1.553, 3.089, 2.242], [4.659, 0.014, 2.242], [4.659, 8.062, 2.242], [4.659, 4.988, 2.242], [4.659, 3.089, 2.242], [6.212, 7.475, 3.138], [6.212, 5.576, 3.138], [6.212, 2.501, 3.138], [6.212, 0.602, 3.138], [3.106, 7.475, 3.138], [3.106, 5.576, 3.138], [3.106, 2.501, 3.138], [3.106, 0.602, 3.138], [3.106, 0.014, 4.931], [3.106, 8.062, 4.931], [3.106, 4.988, 4.931], [3.106, 3.089, 4.931], [6.212, 0.014, 4.931], [6.212, 8.062, 4.931], [6.212, 4.988, 4.931], [6.212, 3.089, 4.931], [1.552, 7.47, 5.814], [1.552, 5.572, 5.841], [1.549, 2.507, 5.846], [1.552, 0.608, 5.824], [4.66, 7.47, 5.814], [4.66, 5.572, 5.841], [4.662, 2.507, 5.846], [4.66, 0.608, 5.825], [4.663, 9.976, 7.614], [1.55, 9.976, 7.614], [1.55, 8.066, 7.591], [4.662, 8.066, 7.591], [4.66, 4.981, 7.647], [1.553, 4.981, 7.647], [4.668, 3.092, 7.654], [1.545, 3.092, 7.654], [3.106, 7.46, 8.459], [0.0, 7.454, 8.466], [3.106, 0.628, 8.497], [6.212, 0.638, 8.512], [3.106, 2.521, 8.551], [3.106, 5.564, 8.55], [0.0, 5.552, 8.565], [0.0, 2.531, 8.604], [0.001, 8.119, 10.204], [3.107, 8.115, 10.2], [6.213, 9.984, 10.279], [3.107, 9.976, 10.264], [3.106, 4.987, 10.385], [3.107, 3.083, 10.355], [0.0, 4.984, 10.409], [6.212, 3.074, 10.487], [4.659, 7.587, 11.051], [1.554, 7.587, 11.051], [1.559, 0.538, 11.182], [1.556, 5.698, 11.187], [4.657, 5.698, 11.186], [4.655, 0.538, 11.181], [4.601, 2.469, 11.411], [1.612, 2.47, 11.411], [1.558, -0.103, 12.55], [4.658, 9.848, 12.551], [4.661, 6.094, 12.658], [1.552, 6.096, 12.659], [4.656, 7.936, 13.142], [1.556, 7.937, 13.142], [3.105, 2.899, 13.222], [-0.0, 9.349, 13.992], [4.572, 4.313, 13.993], [1.64, 4.311, 13.992], [3.106, 9.328, 13.995], [0.001, 6.613, 14.129], [3.107, 6.62, 14.135], [1.612, 1.602, 14.147], [4.603, 1.604, 14.149], [-0.0, 2.958, 14.709], [4.665, 7.973, 14.883], [1.548, 7.973, 14.882], [3.106, 2.961, 14.93], [0.0, 4.689, 15.315], [3.105, 4.732, 15.403], [1.55, 9.681, 15.454], [4.664, 9.682, 15.454], [3.104, 1.113, 16.155], [0.002, 1.149, 16.151], [4.659, 6.096, 16.192], [1.554, 6.096, 16.191], [3.111, 8.366, 16.409], [0.005, 8.376, 16.409], [4.682, 3.41, 16.368], [1.52, 3.408, 16.366], [3.107, 4.76, 17.161], [0.002, 4.768, 17.117], [4.658, 9.738, 17.186], [1.549, 9.738, 17.186], [3.109, 6.489, 17.679], [0.004, 6.489, 17.67], [4.659, 1.531, 17.666], [1.547, 1.532, 17.667], [3.105, 2.893, 18.437], [-0.003, 2.9, 18.442], [4.66, 7.87, 18.468], [1.558, 7.868, 18.468], [3.1, 0.203, 18.643], [-0.004, 0.201, 18.644], [4.67, 5.161, 18.644], [1.552, 5.16, 18.643], [3.121, 6.532, 19.436], [0.015, 6.535, 19.431], [4.646, 1.576, 19.423], [1.539, 1.576, 19.424], [3.106, 8.266, 19.955], [0.0, 8.268, 19.954], [4.657, 3.291, 19.948], [1.557, 3.291, 19.949], [3.132, 4.658, 20.724], [0.025, 4.657, 20.721], [4.636, 9.634, 20.729], [1.532, 9.633, 20.73], [3.09, 1.97, 20.895], [-0.016, 1.972, 20.894], [4.675, 6.944, 20.899], [1.565, 6.944, 20.9]]}}, {"contact_face": "(111)", "contact_strains_percent": [-1.8, -4.9], "area_angstrom2": 61.8, "formula": "Al72B56Cr56N72", "electron_barrier_eV": 2.41, "hole_barrier_eV": 3.2, "interface_energy_J_per_m2": 3.78, "k_mesh": [4, 4, 1], "largest_force_eV_per_angstrom": 0.111, "relaxation_settled": true, "thickest_mixed_layer_angstrom": 0.0, "contact_atoms": 112, "contact_atoms_over_3.6_angstrom_from_the_semiconductors": 80, "structure_from_the_learned_potential": {"lattice_angstrom": [[6.212, 4.974, 0.0], [-6.212, 4.974, 0.0], [4.253, 0.119, 38.732]], "species": ["B", "B", "B", "B", "Cr", "Cr", "Cr", "Cr", "Cr", "Cr", "Cr", "Cr", "B", "B", "B", "B", "B", "Cr", "Cr", "B", "B", "Cr", "Cr", "B", "Cr", "Cr", "Cr", "Cr", "B", "B", "B", "B", "N", "N", "N", "N", "Al", "Al", "Al", "Al", "Al", "Al", "N", "Al", "Al", "N", "N", "N", "N", "N", "N", "Al", "N", "Al", "Al", "Al", "N", "N", "Al", "Al", "Al", "N", "Al", "N", "Al", "N", "Al", "N", "Al", "N", "Al", "N", "Al", "N", "Al", "N", "Al", "N", "Al", "N", "Al", "N", "Al", "N", "Al", "N", "Al", "N", "Al", "N", "Al", "N", "Al", "N", "Al", "N", "Al", "N", "Al", "N", "Al", "N", "Al", "N", "Al", "N", "Al", "N", "Al", "N", "Al", "N", "Al", "N", "Al", "N", "Al", "N", "Al", "N", "Al", "N", "Al", "N", "Al", "N", "Al", "N", "Al", "N", "Al", "N", "Al", "N", "Al", "N", "Al", "N", "Al", "N", "Al", "N", "Al", "N", "N", "Al", "Al", "Al", "N", "N", "Al", "N", "Al", "Al", "Al", "N", "Al", "N", "N", "N", "N", "N", "N", "Al", "Al", "N", "Al", "Al", "Al", "Al", "N", "Al", "Al", "N", "N", "N", "B", "B", "B", "Cr", "B", "Cr", "Cr", "Cr", "Cr", "B", "B", "Cr", "B", "Cr", "Cr", "B", "B", "B", "B", "B", "Cr", "Cr", "Cr", "Cr", "Cr", "Cr", "Cr", "Cr", "B", "B", "B", "B", "B", "B", "B", "B", "Cr", "Cr", "Cr", "Cr", "Cr", "Cr", "Cr", "Cr", "B", "B", "B", "B", "B", "B", "B", "B", "Cr", "Cr", "Cr", "Cr", "Cr", "Cr", "Cr", "Cr", "B", "B", "B", "B", "B", "B", "B", "B", "Cr", "Cr", "Cr", "Cr", "Cr", "Cr", "Cr", "Cr", "B", "B", "B", "B"], "cartesian_positions_angstrom": [[3.93, 5.462, -15.74], [0.79, 7.935, -15.733], [-3.823, 6.692, -15.723], [-0.73, 4.205, -15.718], [2.012, 6.235, -15.591], [-2.621, 4.996, -15.558], [0.472, 2.5, -15.552], [-1.086, 8.735, -15.541], [-1.996, 2.538, -15.154], [-5.107, 5.027, -15.147], [2.706, 3.765, -15.142], [-0.441, 6.252, -15.138], [-3.914, 3.305, -15.014], [0.785, 4.529, -14.978], [-0.791, 0.845, -14.966], [-2.304, 7.038, -14.939], [2.606, 7.117, -13.741], [-3.9, 6.638, -13.661], [3.799, 5.432, -13.653], [1.188, 3.399, -13.649], [5.742, 4.722, -13.593], [-0.821, 4.072, -13.568], [0.67, 7.915, -13.521], [-2.012, 5.839, -13.495], [1.449, 5.441, -13.303], [-3.305, 4.155, -13.299], [-0.192, 1.818, -13.161], [-1.645, 7.924, -13.078], [-5.107, 5.094, -13.034], [-0.43, 6.119, -13.022], [2.632, 3.691, -12.765], [-2.347, 2.444, -12.637], [-3.007, 3.124, -11.33], [3.097, 3.121, -11.328], [-0.064, 8.106, -11.308], [-0.039, 3.045, -11.253], [3.165, 5.061, -11.164], [-0.023, 4.937, -11.151], [-0.016, 9.979, -11.149], [-3.11, 5.066, -11.107], [1.532, 7.489, -10.457], [1.525, 2.475, -10.376], [1.561, 5.595, -10.36], [-1.54, 7.459, -10.329], [-1.519, 2.489, -10.29], [-1.55, 5.585, -10.256], [4.666, 5.578, -10.224], [-4.661, 5.566, -10.223], [1.554, 8.041, -8.612], [1.556, 3.094, -8.584], [-1.56, 8.053, -8.554], [1.558, 4.99, -8.515], [-1.559, 3.091, -8.523], [-1.556, 4.982, -8.464], [-4.663, 4.966, -8.46], [4.66, 4.971, -8.454], [0.011, 5.573, -7.627], [3.096, 5.572, -7.62], [0.008, 7.467, -7.644], [3.095, 7.467, -7.635], [-3.115, 7.47, -7.63], [-3.11, 5.572, -7.603], [0.006, 2.5, -7.626], [0.0, 0.599, -7.598], [0.004, 4.989, -5.818], [0.003, 3.091, -5.842], [-3.106, 4.984, -5.808], [-3.111, 3.085, -5.846], [3.102, 4.986, -5.815], [3.104, 3.089, -5.846], [0.001, 0.01, -5.806], [0.003, 8.057, -5.853], [-1.553, 2.501, -4.931], [4.659, 5.576, -4.931], [1.553, 7.475, -4.931], [1.553, 5.576, -4.931], [1.553, 2.501, -4.931], [-4.659, 5.576, -4.931], [-1.553, 7.475, -4.931], [-1.553, 5.576, -4.931], [1.553, 4.988, -3.138], [1.553, 3.089, -3.138], [-1.553, 4.988, -3.138], [-1.553, 3.089, -3.138], [4.659, 4.988, -3.138], [-1.553, 8.062, -3.138], [-4.659, 4.988, -3.138], [1.553, 8.062, -3.138], [0.0, 2.501, -2.242], [0.0, 0.602, -2.242], [-3.106, 2.501, -2.242], [3.106, 5.576, -2.242], [3.106, 2.501, -2.242], [-3.106, 5.576, -2.242], [0.0, 7.475, -2.242], [0.0, 5.576, -2.242], [3.106, 4.988, -0.448], [3.106, 3.089, -0.448], [0.0, 4.988, -0.448], [0.0, 3.089, -0.448], [0.0, 0.014, -0.448], [0.0, 8.062, -0.448], [-3.106, 4.988, -0.448], [-3.106, 3.089, -0.448], [1.553, 2.501, 0.448], [-4.659, 5.576, 0.448], [-1.553, 2.501, 0.448], [4.659, 5.576, 0.448], [-1.553, 7.475, 0.448], [-1.553, 5.576, 0.448], [1.553, 7.475, 0.448], [1.553, 5.576, 0.448], [4.659, 4.988, 2.242], [-1.553, 8.062, 2.242], [1.553, 4.988, 2.242], [1.553, 3.089, 2.242], [-4.659, 4.988, 2.242], [1.553, 8.062, 2.242], [-1.553, 4.988, 2.242], [-1.553, 3.089, 2.242], [3.106, 2.501, 3.138], [-3.106, 5.576, 3.138], [0.0, 2.501, 3.138], [0.0, 0.602, 3.138], [0.0, 7.475, 3.138], [0.0, 5.576, 3.138], [-3.106, 2.501, 3.138], [3.106, 5.576, 3.138], [0.0, 0.014, 4.931], [0.0, 8.062, 4.931], [3.106, 4.988, 4.931], [3.106, 3.089, 4.931], [-3.106, 4.988, 4.931], [-3.106, 3.089, 4.931], [0.0, 4.988, 4.931], [0.0, 3.089, 4.931], [-1.548, 7.472, 5.811], [-1.55, 5.576, 5.844], [1.554, 2.502, 5.813], [-4.663, 5.575, 5.843], [1.551, 7.473, 5.822], [1.55, 5.574, 5.856], [-1.554, 2.499, 5.804], [4.66, 5.574, 5.84], [-1.554, 3.09, 7.591], [4.664, 4.98, 7.623], [-4.666, 4.983, 7.626], [-1.544, 4.986, 7.633], [-1.537, 8.06, 7.61], [1.557, 3.087, 7.616], [1.544, 4.99, 7.651], [1.55, 8.059, 7.633], [-0.015, 2.489, 8.452], [-3.087, 7.458, 8.459], [3.122, 7.475, 8.478], [-3.108, 5.564, 8.528], [-0.003, 7.47, 8.508], [3.119, 5.583, 8.546], [-0.012, 0.586, 8.575], [-0.01, 5.583, 8.61], [-0.039, 3.119, 10.206], [3.17, 3.124, 10.232], [-3.077, 3.069, 10.284], [3.128, 4.978, 10.309], [-3.167, 4.967, 10.31], [0.004, 8.064, 10.347], [-6.172, 5.003, 10.393], [-0.021, 4.989, 10.436], [1.56, 2.589, 10.993], [1.59, 7.412, 11.105], [-4.639, 5.708, 11.196], [-1.573, 7.512, 11.229], [-1.515, 2.588, 11.235], [1.607, 5.541, 11.27], [-1.696, 5.558, 11.321], [4.674, 5.585, 11.39], [5.101, 4.777, 12.703], [-2.415, 6.038, 12.715], [0.486, 3.412, 12.939], [3.198, 5.592, 13.093], [1.979, 7.39, 13.147], [-1.344, 4.346, 13.203], [1.736, 1.717, 13.249], [0.11, 8.072, 13.305], [0.878, 5.558, 13.488], [-2.634, 2.691, 13.542], [2.036, 3.801, 13.551], [-3.844, 4.445, 13.601], [-5.864, 5.11, 13.629], [-2.244, 8.065, 13.655], [-0.746, 1.888, 13.681], [-1.051, 6.375, 13.715], [3.862, 6.455, 14.949], [-0.744, 5.189, 14.97], [2.354, 2.715, 14.977], [0.761, 8.96, 14.993], [0.453, 3.479, 15.107], [5.06, 4.758, 15.137], [-2.654, 5.973, 15.148], [1.991, 7.232, 15.181], [2.639, 4.759, 15.539], [-2.028, 3.521, 15.561], [1.086, 1.039, 15.565], [-0.462, 7.248, 15.585], [0.755, 5.543, 15.716], [-3.925, 4.308, 15.726], [-2.369, 8.033, 15.739], [-0.832, 1.822, 15.736], [-2.031, 6.84, 16.99], [-0.483, 0.629, 16.981], [1.081, 4.36, 16.975], [-3.581, 3.126, 16.996], [0.724, 8.877, 17.15], [2.276, 2.661, 17.144], [3.826, 6.393, 17.146], [-0.818, 5.144, 17.143], [-3.274, 5.168, 17.575], [4.491, 3.921, 17.574], [-0.167, 2.679, 17.573], [1.382, 6.407, 17.586], [-0.52, 7.192, 17.744], [1.033, 0.976, 17.729], [2.59, 4.707, 17.721], [-2.068, 3.467, 17.729], [-0.181, 6.006, 18.998], [-4.84, 4.766, 18.993], [2.927, 3.522, 18.99], [-1.734, 2.278, 18.987], [-3.636, 3.066, 19.153], [-2.084, 6.794, 19.153], [-0.532, 0.577, 19.146], [1.025, 4.308, 19.145], [-1.427, 4.325, 19.584], [0.128, 8.055, 19.59], [1.682, 1.839, 19.578], [3.234, 5.566, 19.579], [1.332, 6.354, 19.745], [-3.329, 5.11, 19.742], [4.437, 3.866, 19.742], [-0.222, 2.625, 19.732], [1.67, 5.167, 21.003], [-2.995, 3.924, 21.008], [-1.436, 7.655, 21.008], [0.117, 1.441, 20.986], [-1.788, 2.222, 21.145], [-0.233, 5.954, 21.158], [-4.895, 4.713, 21.159], [2.872, 3.466, 21.159], [0.416, 3.49, 21.58], [1.983, 7.215, 21.59], [-2.679, 5.97, 21.586], [5.084, 4.727, 21.59], [3.183, 5.512, 21.746], [-1.488, 4.268, 21.745], [0.08, 8.001, 21.758], [1.63, 1.793, 21.739]]}, "structure_relaxed_in_r2scan": {"lattice_angstrom": [[6.212, 4.974, 0.0], [-6.212, 4.974, 0.0], [4.324, 0.137, 38.877]], "species": ["B", "B", "B", "B", "Cr", "Cr", "Cr", "Cr", "Cr", "Cr", "Cr", "Cr", "B", "B", "B", "B", "B", "Cr", "Cr", "B", "B", "Cr", "Cr", "B", "Cr", "Cr", "Cr", "Cr", "B", "B", "B", "B", "N", "N", "N", "N", "Al", "Al", "Al", "Al", "Al", "Al", "N", "Al", "Al", "N", "N", "N", "N", "N", "N", "Al", "N", "Al", "Al", "Al", "N", "N", "Al", "Al", "Al", "N", "Al", "N", "Al", "N", "Al", "N", "Al", "N", "Al", "N", "Al", "N", "Al", "N", "Al", "N", "Al", "N", "Al", "N", "Al", "N", "Al", "N", "Al", "N", "Al", "N", "Al", "N", "Al", "N", "Al", "N", "Al", "N", "Al", "N", "Al", "N", "Al", "N", "Al", "N", "Al", "N", "Al", "N", "Al", "N", "Al", "N", "Al", "N", "Al", "N", "Al", "N", "Al", "N", "Al", "N", "Al", "N", "Al", "N", "Al", "N", "Al", "N", "Al", "N", "Al", "N", "Al", "N", "Al", "N", "Al", "N", "Al", "N", "N", "Al", "Al", "Al", "N", "N", "Al", "N", "Al", "Al", "Al", "N", "Al", "N", "N", "N", "N", "N", "N", "Al", "Al", "N", "Al", "Al", "Al", "Al", "N", "Al", "Al", "N", "N", "N", "B", "B", "B", "Cr", "B", "Cr", "Cr", "Cr", "Cr", "B", "B", "Cr", "B", "Cr", "Cr", "B", "B", "B", "B", "B", "Cr", "Cr", "Cr", "Cr", "Cr", "Cr", "Cr", "Cr", "B", "B", "B", "B", "B", "B", "B", "B", "Cr", "Cr", "Cr", "Cr", "Cr", "Cr", "Cr", "Cr", "B", "B", "B", "B", "B", "B", "B", "B", "Cr", "Cr", "Cr", "Cr", "Cr", "Cr", "Cr", "Cr", "B", "B", "B", "B", "B", "B", "B", "B", "Cr", "Cr", "Cr", "Cr", "Cr", "Cr", "Cr", "Cr", "B", "B", "B", "B"], "cartesian_positions_angstrom": [[3.881, 5.443, -15.794], [0.761, 7.926, -15.8], [-3.861, 6.68, -15.786], [-0.771, 4.19, -15.81], [1.968, 6.219, -15.654], [-2.667, 4.987, -15.619], [0.432, 2.483, -15.611], [-1.129, 8.72, -15.574], [-2.041, 2.539, -15.208], [-5.153, 5.017, -15.202], [2.657, 3.752, -15.198], [-0.48, 6.247, -15.22], [-3.949, 3.289, -15.062], [0.749, 4.506, -15.062], [-0.842, 0.837, -15.012], [-2.349, 7.022, -14.978], [2.555, 7.116, -13.748], [-3.949, 6.637, -13.713], [3.75, 5.441, -13.684], [1.121, 3.39, -13.648], [5.687, 4.712, -13.621], [-0.873, 4.094, -13.734], [0.611, 7.931, -13.624], [-2.052, 5.838, -13.499], [1.398, 5.419, -13.386], [-3.341, 4.156, -13.344], [-0.243, 1.822, -13.204], [-1.67, 7.906, -13.11], [-5.154, 5.071, -13.076], [-0.462, 6.101, -13.047], [2.587, 3.679, -12.791], [-2.328, 2.459, -12.686], [-3.003, 3.126, -11.356], [3.096, 3.127, -11.338], [-0.064, 8.129, -11.296], [-0.008, 3.028, -11.164], [3.149, 5.084, -11.198], [0.023, 4.914, -11.181], [-0.015, 10.002, -11.164], [-3.088, 5.08, -11.156], [1.527, 7.498, -10.471], [1.544, 2.478, -10.352], [1.571, 5.611, -10.311], [-1.534, 7.474, -10.355], [-1.518, 2.502, -10.295], [-1.532, 5.591, -10.275], [4.654, 5.593, -10.23], [-4.634, 5.575, -10.238], [1.561, 8.053, -8.602], [1.571, 3.101, -8.55], [-1.558, 8.057, -8.552], [1.566, 5.001, -8.518], [-1.56, 3.1, -8.51], [-1.55, 4.992, -8.491], [-4.65, 4.975, -8.484], [4.659, 4.98, -8.476], [0.011, 5.577, -7.621], [3.105, 5.577, -7.605], [0.012, 7.472, -7.657], [3.096, 7.473, -7.638], [-3.105, 7.474, -7.629], [-3.101, 5.577, -7.601], [0.01, 2.505, -7.634], [0.007, 0.601, -7.605], [0.003, 4.99, -5.827], [0.003, 3.09, -5.836], [-3.105, 4.985, -5.818], [-3.111, 3.088, -5.837], [3.104, 4.988, -5.82], [3.107, 3.09, -5.834], [0.001, 0.012, -5.819], [0.002, 8.058, -5.85], [-1.553, 2.501, -4.931], [4.659, 5.576, -4.931], [1.553, 7.475, -4.931], [1.553, 5.576, -4.931], [1.553, 2.501, -4.931], [-4.659, 5.576, -4.931], [-1.553, 7.475, -4.931], [-1.553, 5.576, -4.931], [1.553, 4.988, -3.138], [1.553, 3.089, -3.138], [-1.553, 4.988, -3.138], [-1.553, 3.089, -3.138], [4.659, 4.988, -3.138], [-1.553, 8.062, -3.138], [-4.659, 4.988, -3.138], [1.553, 8.062, -3.138], [0.0, 2.501, -2.242], [0.0, 0.602, -2.242], [-3.106, 2.501, -2.242], [3.106, 5.576, -2.242], [3.106, 2.501, -2.242], [-3.106, 5.576, -2.242], [0.0, 7.475, -2.242], [0.0, 5.576, -2.242], [3.106, 4.988, -0.448], [3.106, 3.089, -0.448], [0.0, 4.988, -0.448], [0.0, 3.089, -0.448], [0.0, 0.014, -0.448], [0.0, 8.062, -0.448], [-3.106, 4.988, -0.448], [-3.106, 3.089, -0.448], [1.553, 2.501, 0.448], [-4.659, 5.576, 0.448], [-1.553, 2.501, 0.448], [4.659, 5.576, 0.448], [-1.553, 7.475, 0.448], [-1.553, 5.576, 0.448], [1.553, 7.475, 0.448], [1.553, 5.576, 0.448], [4.659, 4.988, 2.242], [-1.553, 8.062, 2.242], [1.553, 4.988, 2.242], [1.553, 3.089, 2.242], [-4.659, 4.988, 2.242], [1.553, 8.062, 2.242], [-1.553, 4.988, 2.242], [-1.553, 3.089, 2.242], [3.106, 2.501, 3.138], [-3.106, 5.576, 3.138], [0.0, 2.501, 3.138], [0.0, 0.602, 3.138], [0.0, 7.475, 3.138], [0.0, 5.576, 3.138], [-3.106, 2.501, 3.138], [3.106, 5.576, 3.138], [0.0, 0.014, 4.931], [0.0, 8.062, 4.931], [3.106, 4.988, 4.931], [3.106, 3.089, 4.931], [-3.106, 4.988, 4.931], [-3.106, 3.089, 4.931], [0.0, 4.988, 4.931], [0.0, 3.089, 4.931], [-1.551, 7.471, 5.814], [-1.55, 5.576, 5.833], [1.552, 2.504, 5.823], [-4.663, 5.577, 5.836], [1.552, 7.474, 5.828], [1.55, 5.574, 5.849], [-1.556, 2.5, 5.813], [4.659, 5.576, 5.829], [-1.563, 3.094, 7.59], [4.655, 4.984, 7.623], [-4.673, 4.989, 7.632], [-1.549, 4.988, 7.635], [-1.551, 8.063, 7.595], [1.547, 3.092, 7.616], [1.537, 4.996, 7.658], [1.545, 8.064, 7.622], [-0.026, 2.498, 8.475], [-3.095, 7.465, 8.474], [3.113, 7.487, 8.497], [-3.108, 5.569, 8.516], [-0.015, 7.477, 8.504], [3.116, 5.593, 8.534], [-0.024, 0.597, 8.552], [-0.02, 5.586, 8.591], [-0.071, 3.129, 10.219], [3.157, 3.134, 10.229], [-3.103, 3.087, 10.29], [3.115, 4.987, 10.314], [-3.177, 4.985, 10.322], [-0.012, 8.08, 10.292], [-6.178, 5.016, 10.388], [-0.037, 4.994, 10.443], [1.541, 2.608, 11.006], [1.548, 7.417, 11.114], [-4.654, 5.747, 11.126], [-1.57, 7.537, 11.239], [-1.551, 2.574, 11.269], [1.594, 5.54, 11.228], [-1.69, 5.562, 11.327], [4.659, 5.567, 11.4], [5.137, 4.773, 12.736], [-2.408, 6.003, 12.741], [0.529, 3.43, 12.98], [3.227, 5.584, 13.134], [2.017, 7.383, 13.146], [-1.31, 4.325, 13.251], [1.772, 1.701, 13.261], [0.152, 8.063, 13.375], [0.933, 5.526, 13.596], [-2.601, 2.675, 13.544], [2.088, 3.795, 13.576], [-3.801, 4.404, 13.719], [-5.805, 5.1, 13.618], [-2.194, 8.035, 13.684], [-0.696, 1.877, 13.73], [-1.006, 6.35, 13.725], [3.904, 6.456, 14.985], [-0.719, 5.19, 15.019], [2.393, 2.702, 15.008], [0.791, 8.966, 15.053], [0.491, 3.479, 15.164], [5.103, 4.753, 15.194], [-2.621, 5.96, 15.191], [2.025, 7.222, 15.233], [2.675, 4.752, 15.565], [-1.994, 3.519, 15.609], [1.119, 1.042, 15.61], [-0.422, 7.247, 15.638], [0.779, 5.538, 15.776], [-3.897, 4.311, 15.801], [-2.332, 8.03, 15.786], [-0.798, 1.822, 15.789], [-1.995, 6.842, 17.042], [-0.448, 0.634, 17.041], [1.115, 4.358, 17.03], [-3.55, 3.123, 17.054], [0.758, 8.88, 17.216], [2.313, 2.661, 17.2], [3.861, 6.391, 17.198], [-0.787, 5.139, 17.203], [-3.235, 5.172, 17.633], [4.531, 3.923, 17.626], [-0.131, 2.678, 17.633], [1.415, 6.41, 17.634], [-0.491, 7.189, 17.807], [1.066, 0.979, 17.793], [2.622, 4.706, 17.777], [-2.036, 3.466, 17.793], [-0.151, 6.01, 19.059], [-4.807, 4.772, 19.06], [2.957, 3.528, 19.048], [-1.702, 2.283, 19.051], [-3.604, 3.066, 19.213], [-2.058, 6.798, 19.217], [-0.501, 0.578, 19.212], [1.052, 4.31, 19.206], [-1.393, 4.326, 19.66], [0.158, 8.057, 19.657], [1.717, 1.838, 19.65], [3.262, 5.569, 19.654], [1.36, 6.354, 19.815], [-3.3, 5.107, 19.818], [4.464, 3.863, 19.809], [-0.191, 2.625, 19.806], [1.696, 5.172, 21.072], [-2.966, 3.929, 21.087], [-1.408, 7.657, 21.079], [0.148, 1.446, 21.059], [-1.76, 2.224, 21.23], [-0.21, 5.96, 21.234], [-4.874, 4.713, 21.239], [2.891, 3.464, 21.232], [0.445, 3.498, 21.657], [2.009, 7.219, 21.671], [-2.654, 5.974, 21.669], [5.11, 4.728, 21.653], [3.21, 5.518, 21.816], [-1.46, 4.275, 21.83], [0.106, 8.001, 21.832], [1.653, 1.792, 21.822]]}}, {"contact_face": "(111)", "contact_strains_percent": [-1.2, -5.5], "area_angstrom2": 61.8, "formula": "Al72B56Cr56N72", "electron_barrier_eV": 2.73, "hole_barrier_eV": 2.88, "interface_energy_J_per_m2": 3.81, "rough_electron_barriers_at_the_semiconductors_upper_and_lower_faces_from_the_field_in_its_middle_eV": [2.66, 2.8], "k_mesh": [4, 4, 1], "largest_force_eV_per_angstrom": 0.034, "relaxation_settled": true, "thickest_mixed_layer_angstrom": 0.0, "contact_atoms": 112, "contact_atoms_over_3.6_angstrom_from_the_semiconductors": 80, "structure_from_the_learned_potential": {"lattice_angstrom": [[6.212, 4.974, 0.0], [-6.212, 4.974, 0.0], [-5.216, 0.424, 38.809]], "species": ["B", "B", "B", "B", "Cr", "Cr", "Cr", "Cr", "Cr", "Cr", "Cr", "Cr", "B", "B", "B", "B", "B", "Cr", "Cr", "B", "B", "B", "Cr", "Cr", "Cr", "Cr", "Cr", "B", "B", "B", "Cr", "B", "N", "N", "N", "Al", "N", "Al", "Al", "Al", "Al", "N", "Al", "Al", "Al", "N", "N", "N", "N", "N", "Al", "N", "N", "Al", "Al", "Al", "Al", "N", "N", "N", "Al", "N", "Al", "Al", "Al", "N", "Al", "N", "Al", "N", "Al", "N", "Al", "N", "Al", "N", "Al", "N", "Al", "N", "Al", "N", "Al", "N", "Al", "N", "Al", "N", "Al", "N", "Al", "N", "Al", "N", "Al", "N", "Al", "N", "Al", "N", "Al", "N", "Al", "N", "Al", "N", "Al", "N", "Al", "N", "Al", "N", "Al", "N", "Al", "N", "Al", "N", "Al", "N", "Al", "N", "Al", "N", "Al", "N", "Al", "N", "Al", "N", "Al", "N", "Al", "N", "Al", "N", "Al", "N", "Al", "N", "Al", "N", "Al", "N", "Al", "Al", "Al", "N", "N", "Al", "N", "N", "Al", "Al", "Al", "N", "N", "N", "Al", "N", "N", "N", "N", "Al", "Al", "Al", "Al", "N", "Al", "Al", "N", "Al", "N", "N", "Al", "N", "B", "Cr", "B", "B", "Cr", "B", "Cr", "Cr", "Cr", "Cr", "B", "B", "B", "Cr", "B", "Cr", "B", "B", "B", "B", "Cr", "Cr", "Cr", "Cr", "Cr", "Cr", "Cr", "Cr", "B", "B", "B", "B", "B", "B", "B", "B", "Cr", "Cr", "Cr", "Cr", "Cr", "Cr", "Cr", "Cr", "B", "B", "B", "B", "B", "B", "B", "B", "Cr", "Cr", "Cr", "Cr", "Cr", "Cr", "Cr", "Cr", "B", "B", "B", "B", "B", "B", "B", "B", "Cr", "Cr", "Cr", "Cr", "Cr", "Cr", "Cr", "Cr", "B", "B", "B", "B"], "cartesian_positions_angstrom": [[0.938, 5.278, -15.776], [-3.735, 6.531, -15.772], [-0.605, 9.013, -15.745], [-2.202, 2.792, -15.711], [0.681, 7.372, -15.616], [2.221, 3.641, -15.614], [-2.454, 4.88, -15.582], [-0.906, 1.162, -15.556], [-1.833, 7.37, -15.239], [-4.957, 4.889, -15.194], [-0.32, 3.631, -15.182], [2.825, 6.1, -15.148], [-0.545, 5.736, -15.057], [0.97, 2.013, -15.024], [4.136, 4.479, -14.978], [-3.696, 3.226, -14.929], [1.228, 3.202, -13.726], [0.998, 5.249, -13.697], [-3.634, 6.544, -13.688], [-0.25, 6.892, -13.684], [-3.437, 4.468, -13.642], [4.369, 5.633, -13.544], [-0.495, 8.957, -13.527], [-2.18, 2.781, -13.489], [-1.498, 5.278, -13.34], [3.147, 3.927, -13.266], [0.04, 1.568, -13.242], [-1.788, 7.297, -13.162], [-4.914, 4.991, -13.046], [2.798, 5.994, -13.037], [1.61, 7.765, -12.961], [-0.195, 3.59, -12.74], [-0.019, 3.007, -11.287], [-3.148, 3.034, -11.282], [0.068, 8.14, -11.281], [-3.164, 4.919, -11.264], [3.092, 3.229, -11.213], [0.042, 5.02, -11.168], [-6.175, 5.029, -11.11], [3.076, 5.071, -11.036], [-1.55, 7.503, -10.441], [-1.574, 5.569, -10.416], [1.596, 2.502, -10.368], [-1.584, 2.484, -10.349], [1.533, 7.477, -10.271], [4.678, 5.594, -10.254], [-4.604, 5.587, -10.256], [1.501, 5.599, -10.205], [-1.541, 8.036, -8.589], [-1.561, 3.1, -8.569], [-1.564, 4.994, -8.533], [1.545, 3.077, -8.554], [1.554, 8.072, -8.511], [4.668, 4.962, -8.48], [-4.646, 4.993, -8.47], [1.537, 4.964, -8.445], [-3.1, 7.472, -7.644], [-0.024, 5.572, -7.618], [-3.091, 5.579, -7.62], [3.11, 5.568, -7.613], [-0.006, 2.498, -7.636], [-0.0, 0.6, -7.61], [-0.01, 7.469, -7.625], [3.113, 7.472, -7.62], [-0.008, 4.985, -5.816], [-0.002, 3.087, -5.845], [-3.101, 4.989, -5.819], [-3.103, 3.09, -5.837], [3.108, 4.983, -5.812], [3.108, 3.086, -5.848], [0.001, 0.013, -5.814], [-0.003, 8.061, -5.839], [-1.553, 2.501, -4.931], [4.659, 5.576, -4.931], [1.553, 7.475, -4.931], [1.553, 5.576, -4.931], [1.553, 2.501, -4.931], [-4.659, 5.576, -4.931], [-1.553, 7.475, -4.931], [-1.553, 5.576, -4.931], [1.553, 4.988, -3.138], [1.553, 3.089, -3.138], [-1.553, 4.988, -3.138], [-1.553, 3.089, -3.138], [4.659, 4.988, -3.138], [-1.553, 8.062, -3.138], [-4.659, 4.988, -3.138], [1.553, 8.062, -3.138], [0.0, 2.501, -2.242], [0.0, 0.602, -2.242], [-3.106, 2.501, -2.242], [3.106, 5.576, -2.242], [3.106, 2.501, -2.242], [-3.106, 5.576, -2.242], [0.0, 7.475, -2.242], [0.0, 5.576, -2.242], [3.106, 4.988, -0.448], [3.106, 3.089, -0.448], [0.0, 4.988, -0.448], [0.0, 3.089, -0.448], [0.0, 0.014, -0.448], [0.0, 8.062, -0.448], [-3.106, 4.988, -0.448], [-3.106, 3.089, -0.448], [1.553, 2.501, 0.448], [-4.659, 5.576, 0.448], [-1.553, 2.501, 0.448], [4.659, 5.576, 0.448], [-1.553, 7.475, 0.448], [-1.553, 5.576, 0.448], [1.553, 7.475, 0.448], [1.553, 5.576, 0.448], [4.659, 4.988, 2.242], [-1.553, 8.062, 2.242], [1.553, 4.988, 2.242], [1.553, 3.089, 2.242], [-4.659, 4.988, 2.242], [1.553, 8.062, 2.242], [-1.553, 4.988, 2.242], [-1.553, 3.089, 2.242], [3.106, 2.501, 3.138], [-3.106, 5.576, 3.138], [0.0, 2.501, 3.138], [0.0, 0.602, 3.138], [0.0, 7.475, 3.138], [0.0, 5.576, 3.138], [-3.106, 2.501, 3.138], [3.106, 5.576, 3.138], [0.0, 0.014, 4.931], [0.0, 8.062, 4.931], [3.106, 4.988, 4.931], [3.106, 3.089, 4.931], [-3.106, 4.988, 4.931], [-3.106, 3.089, 4.931], [0.0, 4.988, 4.931], [0.0, 3.089, 4.931], [-1.553, 7.472, 5.811], [-1.548, 5.574, 5.843], [1.546, 2.498, 5.817], [-4.66, 5.574, 5.846], [1.555, 7.476, 5.816], [1.548, 5.576, 5.842], [-1.547, 2.501, 5.818], [4.658, 5.577, 5.837], [1.544, 4.982, 7.626], [4.659, 4.99, 7.623], [-1.539, 4.98, 7.631], [-1.555, 8.06, 7.609], [1.56, 8.061, 7.616], [-4.662, 4.99, 7.641], [-1.53, 3.089, 7.619], [1.532, 3.087, 7.619], [-3.123, 7.456, 8.451], [0.003, 7.455, 8.464], [3.131, 7.47, 8.476], [3.096, 5.573, 8.529], [-3.086, 5.572, 8.534], [-0.018, 0.622, 8.559], [-0.003, 2.514, 8.54], [0.006, 5.552, 8.592], [3.027, 3.074, 10.23], [-0.0, 8.077, 10.23], [-3.016, 3.097, 10.256], [3.04, 4.956, 10.296], [-3.06, 4.978, 10.323], [-0.027, 9.95, 10.34], [0.051, 5.015, 10.43], [0.01, 3.098, 10.434], [-1.585, 7.655, 11.059], [1.588, 7.562, 11.066], [-4.637, 5.444, 11.16], [1.582, 2.364, 11.227], [4.574, 5.486, 11.284], [1.591, 5.687, 11.29], [-1.576, 2.444, 11.284], [-1.527, 5.711, 11.32], [-1.381, 4.956, 12.672], [3.1, 5.754, 12.954], [3.406, 3.539, 13.004], [0.303, 1.315, 13.105], [-4.677, 4.624, 13.128], [1.918, 7.528, 13.138], [-0.02, 3.324, 13.269], [-1.553, 6.966, 13.327], [5.207, 4.584, 13.435], [0.657, 5.749, 13.506], [0.331, 7.88, 13.57], [1.942, 4.087, 13.616], [-1.25, 1.684, 13.656], [-2.506, 3.318, 13.683], [-2.776, 5.348, 13.722], [2.133, 2.036, 13.76], [2.187, 5.322, 14.927], [0.571, 9.059, 14.942], [-0.958, 2.833, 15.028], [-2.492, 6.525, 15.06], [-1.192, 4.923, 15.178], [1.873, 7.427, 15.19], [3.458, 3.67, 15.191], [0.322, 1.188, 15.198], [-0.599, 7.392, 15.574], [0.944, 3.684, 15.578], [4.028, 6.156, 15.592], [-3.743, 4.909, 15.615], [5.314, 4.517, 15.716], [0.693, 5.759, 15.72], [-2.446, 3.279, 15.761], [2.22, 2.026, 15.792], [-2.168, 4.484, 17.014], [0.933, 6.96, 17.021], [2.487, 3.242, 17.026], [-0.633, 0.738, 17.018], [0.666, 9.055, 17.154], [-2.432, 6.576, 17.192], [-0.881, 2.833, 17.176], [2.224, 5.33, 17.152], [-0.289, 5.325, 17.602], [-3.398, 2.834, 17.615], [4.372, 4.075, 17.616], [1.255, 1.592, 17.624], [-3.661, 4.925, 17.769], [-0.552, 7.412, 17.762], [0.996, 3.686, 17.759], [4.1, 6.166, 17.758], [-3.395, 6.13, 19.032], [-0.286, 8.618, 19.029], [1.264, 4.891, 19.021], [-1.843, 2.4, 19.024], [-0.554, 0.759, 19.18], [2.555, 3.25, 19.183], [-2.103, 4.491, 19.182], [0.999, 6.977, 19.186], [-1.512, 6.976, 19.628], [-4.622, 4.486, 19.622], [3.146, 5.73, 19.619], [0.041, 3.247, 19.618], [1.331, 1.605, 19.777], [4.434, 4.088, 19.782], [-0.226, 5.336, 19.778], [-3.332, 2.846, 19.774], [1.603, 2.812, 21.038], [4.702, 5.295, 21.041], [0.037, 6.54, 21.054], [-3.067, 4.051, 21.035], [-1.772, 2.414, 21.182], [1.331, 4.907, 21.184], [-3.324, 6.141, 21.191], [-0.227, 8.628, 21.208], [3.477, 3.652, 21.654], [0.37, 1.17, 21.615], [1.918, 7.375, 21.627], [-1.183, 4.901, 21.644], [0.122, 3.268, 21.771], [3.214, 5.743, 21.78], [-1.449, 6.99, 21.804], [-4.559, 4.492, 21.788]]}, "structure_relaxed_in_r2scan": {"lattice_angstrom": [[6.212, 4.974, 0.0], [-6.212, 4.974, 0.0], [-5.143, 0.451, 38.961]], "species": ["B", "B", "B", "B", "Cr", "Cr", "Cr", "Cr", "Cr", "Cr", "Cr", "Cr", "B", "B", "B", "B", "B", "Cr", "Cr", "B", "B", "B", "Cr", "Cr", "Cr", "Cr", "Cr", "B", "B", "B", "Cr", "B", "N", "N", "N", "Al", "N", "Al", "Al", "Al", "Al", "N", "Al", "Al", "Al", "N", "N", "N", "N", "N", "Al", "N", "N", "Al", "Al", "Al", "Al", "N", "N", "N", "Al", "N", "Al", "Al", "Al", "N", "Al", "N", "Al", "N", "Al", "N", "Al", "N", "Al", "N", "Al", "N", "Al", "N", "Al", "N", "Al", "N", "Al", "N", "Al", "N", "Al", "N", "Al", "N", "Al", "N", "Al", "N", "Al", "N", "Al", "N", "Al", "N", "Al", "N", "Al", "N", "Al", "N", "Al", "N", "Al", "N", "Al", "N", "Al", "N", "Al", "N", "Al", "N", "Al", "N", "Al", "N", "Al", "N", "Al", "N", "Al", "N", "Al", "N", "Al", "N", "Al", "N", "Al", "N", "Al", "N", "Al", "N", "Al", "N", "Al", "Al", "Al", "N", "N", "Al", "N", "N", "Al", "Al", "Al", "N", "N", "N", "Al", "N", "N", "N", "N", "Al", "Al", "Al", "Al", "N", "Al", "Al", "N", "Al", "N", "N", "Al", "N", "B", "Cr", "B", "B", "Cr", "B", "Cr", "Cr", "Cr", "Cr", "B", "B", "B", "Cr", "B", "Cr", "B", "B", "B", "B", "Cr", "Cr", "Cr", "Cr", "Cr", "Cr", "Cr", "Cr", "B", "B", "B", "B", "B", "B", "B", "B", "Cr", "Cr", "Cr", "Cr", "Cr", "Cr", "Cr", "Cr", "B", "B", "B", "B", "B", "B", "B", "B", "Cr", "Cr", "Cr", "Cr", "Cr", "Cr", "Cr", "Cr", "B", "B", "B", "B", "B", "B", "B", "B", "Cr", "Cr", "Cr", "Cr", "Cr", "Cr", "Cr", "Cr", "B", "B", "B", "B"], "cartesian_positions_angstrom": [[0.884, 5.246, -15.844], [-3.795, 6.49, -15.848], [-0.681, 8.982, -15.826], [-2.254, 2.749, -15.792], [0.621, 7.343, -15.684], [2.165, 3.6, -15.677], [-2.5, 4.835, -15.653], [-0.967, 1.12, -15.602], [-1.893, 7.322, -15.307], [-5.013, 4.834, -15.252], [-0.364, 3.577, -15.258], [2.758, 6.061, -15.192], [-0.594, 5.707, -15.137], [0.924, 1.976, -15.084], [4.055, 4.446, -15.046], [-3.733, 3.2, -15.016], [1.187, 3.156, -13.749], [0.925, 5.206, -13.764], [-3.684, 6.476, -13.77], [-0.307, 6.877, -13.718], [-3.487, 4.429, -13.684], [4.309, 5.616, -13.525], [-0.594, 8.948, -13.696], [-2.219, 2.758, -13.586], [-1.554, 5.236, -13.453], [3.091, 3.894, -13.273], [-0.009, 1.532, -13.305], [-1.855, 7.252, -13.185], [-4.974, 4.938, -13.085], [2.722, 5.985, -13.071], [1.54, 7.782, -13.074], [-0.263, 3.57, -12.779], [-0.029, 3.044, -11.31], [-3.155, 3.055, -11.271], [0.059, 8.098, -11.2], [-3.119, 4.953, -11.286], [3.11, 3.248, -11.188], [0.008, 5.074, -11.196], [-6.178, 4.982, -11.145], [3.086, 5.08, -11.052], [-1.549, 7.503, -10.406], [-1.569, 5.586, -10.33], [1.585, 2.512, -10.405], [-1.59, 2.501, -10.375], [1.544, 7.487, -10.278], [4.686, 5.61, -10.264], [-4.608, 5.599, -10.286], [1.504, 5.603, -10.221], [-1.546, 8.055, -8.554], [-1.557, 3.1, -8.562], [-1.559, 4.998, -8.526], [1.542, 3.08, -8.561], [1.562, 8.079, -8.496], [4.669, 4.978, -8.496], [-4.64, 5.003, -8.503], [1.537, 4.97, -8.47], [-3.105, 7.477, -7.65], [-0.013, 5.576, -7.606], [-3.095, 5.583, -7.611], [3.108, 5.572, -7.613], [-0.005, 2.5, -7.648], [0.006, 0.603, -7.614], [-0.005, 7.476, -7.628], [3.116, 7.477, -7.625], [-0.005, 4.985, -5.822], [-0.001, 3.086, -5.84], [-3.103, 4.99, -5.826], [-3.102, 3.09, -5.829], [3.108, 4.985, -5.822], [3.105, 3.088, -5.84], [0.002, 0.014, -5.825], [-0.002, 8.063, -5.829], [-1.553, 2.501, -4.931], [4.659, 5.576, -4.931], [1.553, 7.475, -4.931], [1.553, 5.576, -4.931], [1.553, 2.501, -4.931], [-4.659, 5.576, -4.931], [-1.553, 7.475, -4.931], [-1.553, 5.576, -4.931], [1.553, 4.988, -3.138], [1.553, 3.089, -3.138], [-1.553, 4.988, -3.138], [-1.553, 3.089, -3.138], [4.659, 4.988, -3.138], [-1.553, 8.062, -3.138], [-4.659, 4.988, -3.138], [1.553, 8.062, -3.138], [0.0, 2.501, -2.242], [0.0, 0.602, -2.242], [-3.106, 2.501, -2.242], [3.106, 5.576, -2.242], [3.106, 2.501, -2.242], [-3.106, 5.576, -2.242], [0.0, 7.475, -2.242], [0.0, 5.576, -2.242], [3.106, 4.988, -0.448], [3.106, 3.089, -0.448], [0.0, 4.988, -0.448], [0.0, 3.089, -0.448], [0.0, 0.014, -0.448], [0.0, 8.062, -0.448], [-3.106, 4.988, -0.448], [-3.106, 3.089, -0.448], [1.553, 2.501, 0.448], [-4.659, 5.576, 0.448], [-1.553, 2.501, 0.448], [4.659, 5.576, 0.448], [-1.553, 7.475, 0.448], [-1.553, 5.576, 0.448], [1.553, 7.475, 0.448], [1.553, 5.576, 0.448], [4.659, 4.988, 2.242], [-1.553, 8.062, 2.242], [1.553, 4.988, 2.242], [1.553, 3.089, 2.242], [-4.659, 4.988, 2.242], [1.553, 8.062, 2.242], [-1.553, 4.988, 2.242], [-1.553, 3.089, 2.242], [3.106, 2.501, 3.138], [-3.106, 5.576, 3.138], [0.0, 2.501, 3.138], [0.0, 0.602, 3.138], [0.0, 7.475, 3.138], [0.0, 5.576, 3.138], [-3.106, 2.501, 3.138], [3.106, 5.576, 3.138], [0.0, 0.014, 4.931], [0.0, 8.062, 4.931], [3.106, 4.988, 4.931], [3.106, 3.089, 4.931], [-3.106, 4.988, 4.931], [-3.106, 3.089, 4.931], [0.0, 4.988, 4.931], [0.0, 3.089, 4.931], [-1.553, 7.473, 5.82], [-1.55, 5.574, 5.839], [1.546, 2.498, 5.824], [-4.658, 5.573, 5.841], [1.554, 7.478, 5.825], [1.547, 5.577, 5.832], [-1.548, 2.502, 5.825], [4.659, 5.577, 5.828], [1.538, 4.987, 7.627], [4.657, 4.994, 7.626], [-1.544, 4.985, 7.642], [-1.557, 8.064, 7.608], [1.557, 8.065, 7.618], [-4.661, 4.993, 7.65], [-1.539, 3.093, 7.612], [1.533, 3.09, 7.61], [-3.125, 7.468, 8.472], [-0.002, 7.464, 8.486], [3.127, 7.477, 8.496], [3.091, 5.58, 8.505], [-3.089, 5.58, 8.544], [-0.013, 0.62, 8.541], [-0.006, 2.515, 8.544], [-0.0, 5.563, 8.582], [3.029, 3.087, 10.239], [-0.011, 8.086, 10.243], [-3.029, 3.117, 10.262], [3.046, 4.98, 10.296], [-3.071, 4.985, 10.357], [-0.042, 9.964, 10.347], [0.059, 5.009, 10.435], [0.003, 3.102, 10.374], [-1.59, 7.642, 11.091], [1.583, 7.557, 11.094], [-4.654, 5.458, 11.178], [1.557, 2.389, 11.238], [4.571, 5.537, 11.197], [1.595, 5.687, 11.258], [-1.567, 2.451, 11.283], [-1.517, 5.68, 11.352], [-1.337, 4.922, 12.706], [3.153, 5.674, 13.045], [3.432, 3.541, 13.01], [0.314, 1.264, 13.151], [-4.648, 4.588, 13.179], [1.948, 7.48, 13.167], [0.009, 3.292, 13.384], [-1.537, 6.954, 13.362], [5.258, 4.529, 13.644], [0.664, 5.73, 13.593], [0.354, 7.855, 13.528], [1.956, 4.078, 13.623], [-1.235, 1.631, 13.702], [-2.472, 3.3, 13.728], [-2.759, 5.334, 13.74], [2.14, 2.034, 13.778], [2.187, 5.302, 14.993], [0.605, 9.038, 15.011], [-0.951, 2.807, 15.092], [-2.487, 6.517, 15.091], [-1.187, 4.928, 15.232], [1.897, 7.424, 15.229], [3.465, 3.675, 15.226], [0.344, 1.184, 15.268], [-0.588, 7.385, 15.591], [0.95, 3.676, 15.616], [4.045, 6.135, 15.647], [-3.723, 4.899, 15.658], [5.345, 4.499, 15.795], [0.703, 5.754, 15.779], [-2.429, 3.259, 15.816], [2.237, 2.017, 15.835], [-2.157, 4.474, 17.072], [0.938, 6.952, 17.069], [2.497, 3.232, 17.074], [-0.617, 0.731, 17.081], [0.676, 9.042, 17.23], [-2.42, 6.569, 17.244], [-0.87, 2.829, 17.236], [2.224, 5.32, 17.218], [-0.279, 5.311, 17.659], [-3.387, 2.823, 17.672], [4.376, 4.064, 17.663], [1.274, 1.579, 17.67], [-3.643, 4.912, 17.831], [-0.543, 7.4, 17.823], [1.009, 3.672, 17.824], [4.113, 6.154, 17.822], [-3.38, 6.122, 19.091], [-0.278, 8.606, 19.09], [1.274, 4.879, 19.088], [-1.832, 2.389, 19.088], [-0.537, 0.747, 19.237], [2.568, 3.235, 19.244], [-2.089, 4.475, 19.247], [1.014, 6.966, 19.24], [-1.498, 6.965, 19.703], [-4.606, 4.48, 19.691], [3.16, 5.723, 19.69], [0.054, 3.236, 19.698], [1.35, 1.593, 19.849], [4.453, 4.079, 19.848], [-0.206, 5.326, 19.85], [-3.315, 2.833, 19.851], [1.618, 2.802, 21.112], [4.718, 5.286, 21.107], [0.056, 6.531, 21.124], [-3.051, 4.043, 21.108], [-1.757, 2.404, 21.27], [1.351, 4.895, 21.272], [-3.306, 6.133, 21.272], [-0.208, 8.619, 21.283], [3.504, 3.64, 21.721], [0.389, 1.152, 21.695], [1.936, 7.361, 21.703], [-1.161, 4.887, 21.708], [0.135, 3.253, 21.85], [3.231, 5.729, 21.86], [-1.426, 6.974, 21.886], [-4.538, 4.481, 21.865]]}}], "notes_on_the_results": {"notes": ["the search could add or remove atoms at the chemical potentials given, as if from a reservoir, and the interface energy includes what that gained; had the two crystals been their only source, with pure elements left over, the same cells would give 3.76 J/m², or less if those elements reacted in turn"]}, "run_times": ["structure search with the learned potential PET-MAD, 4 runs (122 to 256 atoms): 777 to 1,573 s each on 16 vCPUs (AMD EPYC).", "r²SCAN relaxation in our DFT code, 4 runs (122 to 256 atoms): 142 to 374 s each on 16 vCPUs (AMD EPYC).", "r²SCAN single point in our DFT code (122 atoms): 355 s on 16 vCPUs (AMD EPYC).", "r²SCAN single point in our DFT code, 3 runs (231 to 256 atoms): 306 to 447 s each on 16 vCPUs (Intel Xeon)."]}